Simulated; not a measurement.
{"formula": "YAuSe2", "space_group": "Ima2", "property": "band gap under pressure", "method": {"name": "r²SCAN, from cells of slightly less and more volume with the shape and atoms relaxed, at 0 K", "program": "dft", "known_error": "In our tests of r²SCAN on nine mostly stiff crystals without moments, the gap's dE/d ln V was on average 1.0 eV from the measured one and its dE/dP 7 meV per GPa, though a soft crystal's error per GPa can be many times that."}, "notes": ["The slopes leave out spin–orbit coupling, which can change them."], "caution": "The crystal's structure or ground state is in some doubt; see the notes after the results.", "values": {"gap_slope_with_pressure_meV_per_GPa": -110, "gap_slope_with_log_volume_eV": 5.25, "least_direct_gap_slope_with_log_volume_eV": 2.2, "hydrostatic_bulk_modulus_GPa": 47.7}, "structure": {"cell": {"a": 7.841, "b": 3.903, "c": 12.495}, "sites": [["Y", "4b", 0.25, 0.0148, 0], ["Au", "4a", 0, 0, 0.1957], ["Se", "4a", 0, 0, 0.4237], ["Se", "4b", 0.25, 0.6041, 0.1844]], "relaxed_in": "r²SCAN", "starting_structure": "a calculated one from the Alexandria database"}, "ground_state": {"method": "r²SCAN", "program": "dft", "energy_above_hull_meV_per_atom": 88, "band_gap_eV": 1.08, "band_gap_with_spin_orbit_eV": 1.02, "magnetic_order": "none"}, "notes_on_the_results": {"notes": ["With 2% less and more volume (steps of 0.02 in ln V), and the shape and atoms relaxed, the pressure changes by +1.03 and −0.88 GPa, which is a bulk modulus of 47.7 GPa. Each 1% of volume changes a by 0.18%, b by 0.20% and c by 0.61%.", "The r²SCAN gap changes by −110 meV when squeezed and by +100 meV when stretched, so dE/d ln V is 5.25 eV and dE/dP is −110.0 meV per GPa.", "The least direct gap changes by −42 meV when squeezed and by +46 meV when stretched, so its dE/d ln V is 2.20 eV and its dE/dP is −46.1 meV per GPa.", "The remaining notes are on the crystal's structure and ground state.", "Another structure of this formula, one built by analogy with a form of YAgSe₂, in space group Pnma, lies 32 meV per atom below the crystal.", "At its size, the gap in r²SCAN is typically 20 to 40% too narrow, by our tests, and can be under half the real one."]}, "run_times": {"this_property": ["r²SCAN relaxation in a fixed cell, 6 runs (8 atoms, 225 k-points): from 17 s (3 steps) to 29 s (5 steps) on 16 vCPUs (Intel Xeon), summing to 2.2 min.", "r²SCAN single point with band energies, 3 runs (8 atoms, 48 k-points, bands at 26 k-points): 13 to 17 s each on 4 vCPUs (Intel Xeon), summing to 45 s.", "Together these used 38 vCPU-minutes."]}}